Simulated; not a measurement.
{"title": "SnCl₄(g) + H* → SnCl₃* + HCl(g), at a surface Si atom on H-covered Si(111)", "sort": "exchange with a surface group", "process": "epitaxy on Si from the vapour, or its doping, pretreatment or contamination", "equation": "SnCl₄(g) + H* → SnCl₃* + HCl(g)", "surface": "H-covered Si(111): unreconstructed. Each dangling bond bears H. The site is a surface Si atom. In the equation, * marks a group on the surface.", "molecules": ["tin tetrachloride"], "series": [{"series": "exchange with a surface group, as the reaction changes (crystal: Si; face: (111); cover of the other sites: H; at a surface Si atom)", "what_changes": "the reaction", "here": "SnCl₄(g) + H* → SnCl₃* + HCl(g)"}, {"series": "exchange with a surface group, as the face changes (reaction: SnCl₄(g) + H* → SnCl₃* + HCl(g); crystal: Si; cover of the other sites: H)", "what_changes": "the face", "here": "(111), at a surface Si atom"}, {"series": "exchange with a surface group, as the crystal changes (reaction: SnCl₄(g) + H* → SnCl₃* + HCl(g); face: (111); cover of the other sites: H)", "what_changes": "the crystal", "here": "Si, at a surface Si atom"}], "method": {"slab": "The slab has 8 atomic layers, and was built at the bulk's r²SCAN+rVV10 lattice constants. Its lowest two layers are held, as is the underside's ending of H. The top's reconstruction and cover were chosen, and weren't tested against others. For this record DFT relaxed all but the 27 held atoms of the slab's 90 (Si₇₂H₁₈), in a periodic cell of 11.53 by 11.53 Å at 120° (1.15 nm²) that is 32.5 Å high. Any DFT that went into making the slab beforehand, as for its lattice constants, was done in our DFT code, another plane-wave PAW code.", "dft": "Plane-wave PAW DFT in VASP 6.6.1, with a cutoff of 500 eV, a 2×2 mesh of k-points shifted from Γ by 0.5 and 0.5 of a step, Gaussian smearing of 0.02 eV and a dipole correction. Each gas is one molecule in a box, at the same cutoff. The PAW datasets are VASP's Cl_h, H_GW, Si and Sn_d, whose projectors are applied in real space on slabs. Structures were converged on r²SCAN+rVV10's own forces, to 0.03 eV/Å unless a doubt says otherwise, by our optimiser, in which a learned potential only chooses the next point. Each energy is then a single point from a fresh start, with its total moment held at a whole number. Where a closed shell on a slab had orbitals that polarise easily, or a narrow gap, a start with opposed moments was tried too, and a triplet if that won, if the gap was narrow or, in r²SCAN+rVV10, if one atom had filled and empty levels close together. A molecule with a small gap was tried at other total moments. Other methods began from r²SCAN+rVV10's moments, and on a slab kept an open shell's total. The lowest state is given, and that search can miss a lower one. The values in HSE06-D3(BJ), rev-vdW-DF2 and RPBE are such single points on r²SCAN+rVV10's structures, and not those methods' own minima or saddles. RPBE has no dispersion term, so can put a state that dispersion binds, as it does a large adsorbed molecule, far too high. Short launches in RPBE start each run, seed its spins, and print the charges of r²SCAN+rVV10's orbitals, which they then hold still. Their energies and forces, of which VASP can warn, aren't used.", "search": "Paths were searched with the potential PET-MAD (PET-MAD-S 1.6, learned from r²SCAN without spin), with D3(BJ) added. From 1 choice of reacting atoms it relaxed 103 poses with the bonds half made, tried to climb from 14 of them to saddles, and drove the bonds from 10 other starts, and found 13 paths, repeats included. 4 of the lowest paths were then tried in DFT. The record gives one that runs downhill from the gas if there is one, and otherwise the lowest, preferring those without side reactions. Each saddle has a negative curvature in DFT, and was followed down on both sides. A lower path, or another reaction altogether, may exist. Any barrier between the gas and the path's start wasn't searched for in DFT.", "clusters": "A value “on a cluster” is the slab's in HSE06-D3(BJ), plus the named method's less HSE06-D3(BJ)'s on H16Cl4Si7Sn, which is cut from each structure around the reacting atoms, with H on its 13 cut bonds. A gas is its own cluster. Those runs are PySCF's, all-electron and scalar-relativistic (X2C), with density fitting and no counterpoise correction. The functionals are in x2c-TZVPPall with added diffuse functions, and the VV10 and rVV10 terms are evaluated on densities that were converged without them. Whatever the cluster leaves out, such as most of a molecule's binding by dispersion, stays the hybrid's. As a test of the cut, the change from r²SCAN+rVV10 to HSE06-D3(BJ) in the barrier differs by 0.08 eV between cluster and slab, or 4% of that value. In six other cases, ωB97M-V's values on a cluster lay a mean 0.07 eV (6%) from its values on the whole slab in our DFT code, mostly binding more, and 0.19 eV (25%) for one adsorption.", "zero_point_terms": "They are harmonic, from the vibrations of 10 atoms at and around the reacting bonds, with all the others held. Each is for r²SCAN+rVV10's own states, and needn't suit a method whose value is between others. DFT's are from central differences of 0.03 Å, which soften the turning of an X–H, so that a free H₂'s or HF's reads up to about 200i cm⁻¹. "}, "known_errors": ["This sort of step hasn't been checked against measurements. Where 17 of our saddles' energies from the gas were set against experiments, mostly for small molecules on silicon and metals, r²SCAN+rVV10 was off by 0.38 eV on average (70% of their mean size), and too low in 16. On the same structures the error was 0.30 eV (55%) in rev-vdW-DF2, 0.28 eV (51%) in RPBE. These checks, and any counts of repeated searches, are from calculations in our DFT code, another code. On our DFT code's structures for 81 cases, VASP's barriers and energies differed from that code's by a mean 0.016 eV in r²SCAN+rVV10 (1.4% of their mean size), by 0.009 eV or less in HSE06-D3(BJ) and RPBE (under 1%), and by 0.031 eV in rev-vdW-DF2 (3%). In the 38 quickest of 64 cases that were repeated whole, r²SCAN+rVV10's values differed by a median 0.013 eV (1%). But three of those searches ended with another path or site, and had values up to fourfold, or 1.5 eV, apart.", "In 94 random steps of this kind, a second search with two to four times the tries found a path more than 0.1 eV lower, or one with no barrier, in 6, where barriers averaged 1.0 eV. Six slower ones hadn't ended, and neither search can find a mechanism that wasn't among its routes.", "In our DFT code, a finer k-mesh moved barriers and reaction energies by under 0.01 eV on average (under 1%), and by 0.17 eV at most.", "Energies are electronic ones, extrapolated to no smearing, with no zero-point, thermal or entropy terms and no spin–orbit coupling. They hold for this slab and coverage, and the slab's size wasn't varied for this case."], "reacting_bonds": {"site_and_mechanism": "the two bonds swap partners", "bonds_to_form": ["Sn91–Si5", "Cl92–H89"], "bonds_to_break": ["Sn91–Cl92", "Si5–H89"]}, "outcome": "Two saddles were found on the path.", "values": [{"quantity": "barrier", "definition": "The energy of saddle 2 less that of the path's start. It's the path's largest rise from a minimum to a later saddle. In HSE06-D3(BJ), another of the path's saddles or minima gives a larger value, which is the one given.", "eV": {"r²SCAN+rVV10": 1.75, "HSE06-D3(BJ)": 1.74, "rev-vdW-DF2": 1.54, "RPBE": 2.24, "ωB97M-V on a cluster": 2.01}, "agreement": "The slab's 3 methods with dispersion span 0.21 eV, or 12% of r²SCAN+rVV10's value.", "zero_point_term_to_add_eV": {"r²SCAN+rVV10": -0.1}}, {"quantity": "saddle's energy from the gas", "definition": "The energy of saddle 2 less that of the reactants apart. It's negative where the saddle lies below the gas's level. In HSE06-D3(BJ), another of the path's saddles or minima gives a larger value, which is the one given.", "eV": {"r²SCAN+rVV10": 1.42, "HSE06-D3(BJ)": 1.25, "rev-vdW-DF2": 1.18, "RPBE": 2.44, "ωB97M-V on a cluster": 1.57}, "agreement": "The slab's 3 methods with dispersion agree on the sign, and span 0.24 eV, or 17% of r²SCAN+rVV10's value. RPBE, without dispersion, has the same sign as r²SCAN+rVV10.", "zero_point_term_to_add_eV": {"r²SCAN+rVV10": -0.09}}, {"quantity": "reverse barrier", "definition": "The energy of saddle 2 less that of the path's end. It's the largest such rise on the way back from the path's end. In HSE06-D3(BJ), another of the path's saddles or minima gives a larger value, which is the one given.", "eV": {"r²SCAN+rVV10": 1.89, "HSE06-D3(BJ)": 2.07, "rev-vdW-DF2": 1.78, "RPBE": 2.15, "ωB97M-V on a cluster": 2.18}, "agreement": "The slab's 3 methods with dispersion span 0.29 eV, or 15% of r²SCAN+rVV10's value.", "zero_point_term_to_add_eV": {"r²SCAN+rVV10": -0.09}}, {"quantity": "largest rise", "definition": "Each method's own largest rise from one state to a later one, between the reactants and the products, among the states that it calculated. In r²SCAN+rVV10 it's from the path's start to saddle 2.", "eV": {"r²SCAN+rVV10": 1.75, "HSE06-D3(BJ)": 1.74, "rev-vdW-DF2": 1.55, "RPBE": 2.44, "ωB97M-V on a cluster": 2.01}, "agreement": "The slab's 3 methods with dispersion span 0.20 eV, or 11% of r²SCAN+rVV10's value.", "zero_point_term_to_add_eV": {"r²SCAN+rVV10": -0.1}}, {"quantity": "adsorption energy", "definition": "The energy of the path's start less that of the reactants apart. It's negative where the gas binds, before it reacts. Only places near the reacting sites were searched.", "eV": {"r²SCAN+rVV10": -0.33, "HSE06-D3(BJ)": -0.49, "rev-vdW-DF2": -0.36, "RPBE": 0.2, "ωB97M-V on a cluster": -0.44}, "agreement": "The slab's 3 methods with dispersion agree on the sign, and span 0.16 eV, or 48% of r²SCAN+rVV10's value. RPBE, without dispersion, has the opposite sign to r²SCAN+rVV10.", "zero_point_term_to_add_eV": {"r²SCAN+rVV10": 0.0}}, {"quantity": "reaction energy", "definition": "The energy of the products apart less that of the reactants apart. It's negative where the step releases energy. The surface after was relaxed from this path's end, and may not be in its lowest form.", "eV": {"r²SCAN+rVV10": -0.21, "HSE06-D3(BJ)": -0.54, "rev-vdW-DF2": -0.33, "RPBE": 0.26, "ωB97M-V on a cluster": -0.36}, "agreement": "The slab's 3 methods with dispersion agree on the sign, and span 0.33 eV, or 157% of r²SCAN+rVV10's value. RPBE, without dispersion, has the opposite sign to r²SCAN+rVV10.", "zero_point_term_to_add_eV": {"r²SCAN+rVV10": -0.04}}, {"quantity": "reaction energy before anything leaves", "definition": "The energy of the path's end less that of the reactants apart.", "eV": {"r²SCAN+rVV10": -0.47, "HSE06-D3(BJ)": -0.82, "rev-vdW-DF2": -0.6, "RPBE": 0.29, "ωB97M-V on a cluster": -0.61}, "agreement": "The slab's 3 methods with dispersion agree on the sign, and span 0.35 eV, or 74% of r²SCAN+rVV10's value. RPBE, without dispersion, has the opposite sign to r²SCAN+rVV10.", "zero_point_term_to_add_eV": {"r²SCAN+rVV10": -0.01}}, {"quantity": "desorption energy of what leaves", "definition": "The energy of the products apart less that of the path's end. It includes the surface's relaxation afterwards, and no barrier to it was searched for.", "eV": {"r²SCAN+rVV10": 0.26, "HSE06-D3(BJ)": 0.28, "rev-vdW-DF2": 0.26, "RPBE": -0.04, "ωB97M-V on a cluster": 0.25}, "agreement": "The slab's 3 methods with dispersion agree on the sign, and span 0.02 eV, or 8% of r²SCAN+rVV10's value. RPBE, without dispersion, has the opposite sign to r²SCAN+rVV10.", "zero_point_term_to_add_eV": {"r²SCAN+rVV10": -0.03}}], "rate_constants": {"about": "log₁₀ of rates in s⁻¹ over one saddle at one site, by harmonic transition-state theory. Each takes its method's energies, and r²SCAN+rVV10's quantum vibrations of the atoms that the zero-point terms cover, with those under 50 cm⁻¹ raised to that. The spread is that of the methods with dispersion. It isn't the whole error, since tunnelling, other paths, anharmonic motion and the other atoms' entropy are left out. None is given where a barrier is too low for the theory, or from a molecule that the method binds by under 3kT. They haven't been checked against measurements, and aren't rates of growth or etching.", "tables": [{"of": "From the gas over saddle 2. It's for a free site and an ideal gas at 1 Torr, and holds while adsorbed molecules mostly desorb again. None is given where they would mostly fill the site.", "rates": [{"celsius": 400, "log10_per_second": {"r²SCAN+rVV10": -8.9, "HSE06-D3(BJ)": -7.6, "rev-vdW-DF2": -7.2, "RPBE": -16.6, "ωB97M-V on a cluster": -10.1}, "spread_in_decades": 2.9}, {"celsius": 600, "log10_per_second": {"r²SCAN+rVV10": -6.4, "HSE06-D3(BJ)": -5.3, "rev-vdW-DF2": -5.0, "RPBE": -12.3, "ωB97M-V on a cluster": -7.3}, "spread_in_decades": 2.3}, {"celsius": 800, "log10_per_second": {"r²SCAN+rVV10": -4.7, "HSE06-D3(BJ)": -3.9, "rev-vdW-DF2": -3.6, "RPBE": -9.5, "ωB97M-V on a cluster": -5.5}, "spread_in_decades": 1.9}, {"celsius": 1000, "log10_per_second": {"r²SCAN+rVV10": -3.6, "HSE06-D3(BJ)": -2.8, "rev-vdW-DF2": -2.6, "RPBE": -7.6, "ωB97M-V on a cluster": -4.2}, "spread_in_decades": 1.6}]}, {"of": "From the path's start over saddle 2. The molecule can desorb instead, so this doesn't rank gases by how readily they react.", "rates": [{"celsius": 400, "log10_per_second": {"r²SCAN+rVV10": 0.1, "HSE06-D3(BJ)": 0.2, "rev-vdW-DF2": 1.6, "RPBE": null, "ωB97M-V on a cluster": -1.9}, "spread_in_decades": 3.5}, {"celsius": 600, "log10_per_second": {"r²SCAN+rVV10": 3.0, "HSE06-D3(BJ)": 3.1, "rev-vdW-DF2": 4.2, "RPBE": null, "ωB97M-V on a cluster": 1.5}, "spread_in_decades": 2.7}, {"celsius": 800, "log10_per_second": {"r²SCAN+rVV10": 4.8, "HSE06-D3(BJ)": 4.9, "rev-vdW-DF2": 5.8, "RPBE": null, "ωB97M-V on a cluster": 3.6}, "spread_in_decades": 2.2}, {"celsius": 1000, "log10_per_second": {"r²SCAN+rVV10": null, "HSE06-D3(BJ)": 6.1, "rev-vdW-DF2": 6.9, "RPBE": null, "ωB97M-V on a cluster": 5.0}}]}, {"of": "Backwards from the path's end over saddle 2. The molecule can desorb instead, so this doesn't rank gases by how readily they react.", "rates": [{"celsius": 400, "log10_per_second": {"r²SCAN+rVV10": -2.1, "HSE06-D3(BJ)": -3.3, "rev-vdW-DF2": -1.3, "RPBE": null, "ωB97M-V on a cluster": -4.3}, "spread_in_decades": 3.0}, {"celsius": 600, "log10_per_second": {"r²SCAN+rVV10": null, "HSE06-D3(BJ)": 0.1, "rev-vdW-DF2": 1.6, "RPBE": null, "ωB97M-V on a cluster": null}}]}]}, "notes": ["Where two minima follow each other on the path, the saddle between them wasn't located. They can differ in conformation or in bonding.", "HSE06-D3(BJ)'s exact exchange is on VASP's coarser grid (PRECFOCK = Fast). "], "states": {"about": "All of these are r²SCAN+rVV10's, unless a key names another method. An atom's number is its place in the cell, and a bonded neighbour is any atom within about 1.3 times the sum of the covalent radii, which at a saddle can be a mere contact. Energies count from the surface before the step, with any arriving gas far away. An imaginary wavenumber is from DFT's curvature along a direction that the optimiser's model gave, so its size is roughly a lower limit. Stiff vibrations are the harmonic ones above 1300 cm⁻¹, of the atoms around the reacting bonds alone. A slab's gap and edges are those of the whole thin slab at its k-points, surface states and underside included, so they aren't the material's own. Those points omit Γ, so they can overstate even the slab's gap, and serve only to compare states. Where a molecule has no bound empty level, its LUMO is a state of its box. The dipole is the whole cell's, and is positive where its positive end is on top. Bader's charges are left out where their basins were doubtful, and on a slab with covalent bonds between like atoms, where their signs can mislead. Hirshfeld's are on another scale, and are usually several times smaller. ", "in_order": [{"state": "the surface before the step", "is": "a minimum", "lengths_Å": {"Si5–H89": 1.5}, "stiff_vibrations_per_cm": [2143], "bonded_neighbours_Å": {"Si5": "H89 1.50, Si18 2.35, Si17 2.35, Si14 2.35", "H89": "Si5 1.50"}, "hirshfeld_charges_e": {"Si5": 0.06, "H89": -0.07}, "gap_eV": {"r²SCAN+rVV10": 1.26, "HSE06-D3(BJ)": 1.68}, "band_edges_from_the_vacuum_eV": {"r²SCAN+rVV10": {"highest_filled": -5.0, "lowest_empty": -3.74}, "HSE06-D3(BJ)": {"highest_filled": -5.24, "lowest_empty": -3.56}}, "dipole_e_Å": 0.0}, {"state": "the arriving gas", "is": "a molecule of SnCl₄", "lengths_Å": {"Sn91–Cl92": 2.3}, "bonded_neighbours_Å": {"Sn91": "Cl92 2.30, Cl93 2.30, Cl95 2.30, Cl94 2.30", "Cl92": "Sn91 2.30"}, "hirshfeld_charges_e": {"Sn91": 0.56, "Cl92": -0.14}, "homo_lumo_gap_eV": {"r²SCAN+rVV10": 4.76, "HSE06-D3(BJ)": 5.73}}, {"state": "the path's start", "is": "a minimum", "energy_eV": -0.33, "lengths_Å": {"Sn91–Si5": 4.48, "Cl92–H89": 3.13, "Sn91–Cl92": 2.3, "Si5–H89": 1.49}, "stiff_vibrations_per_cm": [2161], "bonded_neighbours_Å": {"Si5": "H89 1.49, Si14 2.34, Si18 2.34, Si17 2.34", "H89": "Si5 1.49", "Sn91": "Cl94 2.30, Cl93 2.30, Cl92 2.30, Cl95 2.30", "Cl92": "Sn91 2.30"}, "hirshfeld_charges_e": {"Si5": 0.06, "H89": -0.09, "Sn91": 0.56, "Cl92": -0.1}, "gap_eV": {"r²SCAN+rVV10": 1.09, "HSE06-D3(BJ)": 1.62}, "dipole_e_Å": -0.05}, {"state": "saddle 1", "is": "a saddle", "energy_eV": 1.36, "lengths_Å": {"Sn91–Si5": 3.1, "Cl92–H89": 3.98, "Sn91–Cl92": 2.35, "Si5–H89": 1.55}, "angles_deg": {"Cl92–Sn91–Si5": 83, "H89–Si5–Sn91": 70, "Sn91–Cl92–H89": 47, "Si5–H89–Cl92": 67}, "imaginary_wavenumber_per_cm": 318, "stiff_vibrations_per_cm": [1834], "bonded_neighbours_Å": {"Si5": "H89 1.55, Si14 2.34, Si18 2.34, Si17 2.69, Sn91 3.10", "H89": "Si5 1.55, Si17 1.82", "Sn91": "Cl94 2.33, Cl95 2.35, Cl92 2.35, Cl93 2.36, Si5 3.10", "Cl92": "Sn91 2.35"}, "hirshfeld_charges_e": {"Si5": 0.03, "H89": -0.05, "Sn91": 0.48, "Cl92": -0.13}, "gap_eV": {"r²SCAN+rVV10": 1.22, "HSE06-D3(BJ)": 1.64}, "dipole_e_Å": -0.88, "other_bonds_since_the_reactants": "Si17–H89 formed"}, {"state": "intermediate 1", "is": "a minimum", "energy_eV": 1.21, "lengths_Å": {"Sn91–Si5": 2.8, "Cl92–H89": 4.43, "Sn91–Cl92": 2.38, "Si5–H89": 1.61}, "other_bonds_since_the_reactants": "Si17–H89 formed, and Si5–Si17 parted"}, {"state": "intermediate 2", "is": "a minimum", "energy_eV": 1.09, "lengths_Å": {"Sn91–Si5": 2.65, "Cl92–H89": 3.01, "Sn91–Cl92": 2.51, "Si5–H89": 1.6}, "other_bonds_since_the_reactants": "Si17–H89 formed, and Si5–Si17 parted"}, {"state": "saddle 2", "is": "a saddle", "energy_eV": 1.42, "lengths_Å": {"Sn91–Si5": 2.65, "Cl92–H89": 1.94, "Sn91–Cl92": 2.7, "Si5–H89": 1.76}, "angles_deg": {"Cl92–Sn91–Si5": 72, "H89–Si5–Sn91": 78, "Sn91–Cl92–H89": 74, "Si5–H89–Cl92": 116}, "imaginary_wavenumber_per_cm": 558, "bonded_neighbours_Å": {"Si5": "H89 1.76, Si18 2.34, Si14 2.36, Si17 2.62, Sn91 2.65", "H89": "Si5 1.76, Si17 1.77", "Sn91": "Cl94 2.33, Cl93 2.34, Cl95 2.40, Cl92 2.70, Si5 2.65", "Cl92": "Sn91 2.70"}, "hirshfeld_charges_e": {"Si5": 0.05, "H89": -0.02, "Sn91": 0.42, "Cl92": -0.13}, "gap_eV": {"r²SCAN+rVV10": 1.26, "HSE06-D3(BJ)": 1.67}, "dipole_e_Å": -0.99, "other_bonds_since_the_reactants": "Si17–H89 formed"}, {"state": "the path's end", "is": "a minimum", "energy_eV": -0.47, "lengths_Å": {"Sn91–Si5": 2.6, "Cl92–H89": 1.29, "Sn91–Cl92": 4.57, "Si5–H89": 5.08}, "stiff_vibrations_per_cm": [2787], "bonded_neighbours_Å": {"Si5": "Si14 2.35, Si18 2.35, Si17 2.35, Sn91 2.60", "H89": "Cl92 1.29", "Sn91": "Cl95 2.33, Cl94 2.33, Cl93 2.36, Si5 2.60", "Cl92": "H89 1.29"}, "hirshfeld_charges_e": {"Si5": 0.01, "H89": 0.07, "Sn91": 0.43, "Cl92": -0.09}, "gap_eV": {"r²SCAN+rVV10": 1.26, "HSE06-D3(BJ)": 1.68}, "dipole_e_Å": -0.62}, {"state": "the surface after the step", "is": "a minimum", "lengths_Å": {"Sn91–Si5": 2.6}, "bonded_neighbours_Å": {"Si5": "Si18 2.35, Si14 2.35, Si17 2.35, Sn91 2.60", "Sn91": "Cl94 2.34, Cl93 2.34, Cl95 2.34, Si5 2.60"}, "hirshfeld_charges_e": {"Si5": 0.0, "Sn91": 0.43}, "gap_eV": {"r²SCAN+rVV10": 1.26, "HSE06-D3(BJ)": 1.68}, "band_edges_from_the_vacuum_eV": {"r²SCAN+rVV10": {"highest_filled": -5.95, "lowest_empty": -4.69}, "HSE06-D3(BJ)": {"highest_filled": -6.21, "lowest_empty": -4.53}}, "dipole_e_Å": -0.6}, {"state": "the leaving gas", "is": "a molecule of HCl", "lengths_Å": {"Cl92–H89": 1.28}, "stiff_vibrations_per_cm": [2979], "bonded_neighbours_Å": {"H89": "Cl92 1.28", "Cl92": "H89 1.28"}, "hirshfeld_charges_e": {"H89": 0.11, "Cl92": -0.11}, "homo_lumo_gap_eV": {"r²SCAN+rVV10": 7.79, "HSE06-D3(BJ)": 8.31}}]}, "structures": {"about": "Positions in Å of the reacting groups and the atoms that hold them, with the vacuum along +z. The slab is periodic in its plane, so two bonded atoms may be printed a cell apart. The minima and saddles are r²SCAN+rVV10's.", "the path's start": "Si5 1.92 5.55 17.64; Si14 1.92 3.32 16.90; Si17 0.00 6.66 16.90; Si18 3.85 6.66 16.90; H89 1.91 5.55 19.13; Sn91 1.99 5.45 22.11; Cl92 1.98 3.30 21.31; Cl93 0.07 6.54 21.48; Cl94 2.08 5.37 24.41; Cl95 3.83 6.59 21.35", "saddle 1": "Si5 2.13 5.43 17.94; Si14 1.88 3.31 16.97; Si17 -0.04 6.68 16.93; Si18 3.84 6.70 16.97; H89 0.86 6.16 18.43; Sn91 2.04 5.47 21.03; Cl92 1.91 3.13 20.78; Cl93 0.00 6.64 20.86; Cl94 2.13 5.41 23.36; Cl95 3.99 6.75 20.79", "saddle 2": "Si5 2.11 5.52 17.79; Si14 1.94 3.31 16.97; Si17 -0.09 6.69 17.00; Si18 3.87 6.74 16.85; H89 0.44 5.64 18.33; Sn91 2.39 5.74 20.42; Cl92 -0.03 4.65 19.93; Cl93 1.15 7.41 21.48; Cl94 2.86 3.81 21.63; Cl95 4.48 6.83 20.84", "the path's end": "Si5 1.92 5.55 17.57; Si14 1.93 3.29 16.91; Si17 -0.03 6.67 16.90; Si18 3.88 6.67 16.91; H89 -1.22 4.47 21.41; Sn91 1.93 5.53 20.17; Cl92 -1.97 3.43 21.27; Cl93 0.03 6.49 21.18; Cl94 1.99 3.42 21.17; Cl95 3.70 6.69 21.18"}, "notes_on_the_results": {"doubts": ["By intermediate 1, Si5–Si17 parted too. The equation doesn't show that, and the energies include it."]}, "run_times": ["relaxations with the learned potential PET-MAD and D3(BJ) (90 atoms): 23 s on 8 vCPUs (AMD EPYC).", "search for the step's paths with the learned potential PET-MAD and D3(BJ) (95 atoms): 1,479 s on 16 vCPUs (AMD EPYC).", "single points of a molecule or a capped cluster in HSE06-D3(BJ), ωB97M-V, r²SCAN+rVV10, in a triple-zeta basis, in PySCF, 3 runs (2 to 23 atoms): 10 to 165 s each on 8 vCPUs (Intel Xeon).", "single points of a molecule or a capped cluster in HSE06-D3(BJ), ωB97M-V, r²SCAN+rVV10, in a triple-zeta basis, in PySCF, 5 runs (26 to 28 atoms): 268 to 443 s each on 16 vCPUs (AMD EPYC, Intel Xeon)."]}